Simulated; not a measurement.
{"formula": "Tl2AgMnCl6", "space_group": "I4/m", "property": "Bader charges", "method": {"name": "r²SCAN+U+rVV10 (U = 1.7 eV on Mn), with Bader's analysis of the density", "program": "our DFT code", "known_error": "In our tests on over 100 crystals, our DFT code's and VASP's mean charges of an element differed by 0.01 e in the median, and by about 0.3 e at most, in perchlorates, where our DFT code's match a calculation with all the electrons."}, "notes": ["A Bader charge is not an oxidation state: in a salt it's usually smaller, and in an alloy it also counts how the atoms share the space.", "Our own script averages the atoms' charges, and gives any maximum of the density on a bond between two like atoms of a non-metal or metalloid to those atoms.", "Electrons between the atoms, as in an electride, count as an atom's unless the density has a maximum there.", "The values leave out spin–orbit coupling.", "The remaining notes are on the crystal's structure and ground state.", "r²SCAN+U+rVV10 can choose the wrong magnetic order, or give one to a crystal that really has none."], "caution": "The crystal's structure or ground state is in some doubt; see the notes after the results.", "values": {"mean_charges_e": {"Tl": 0.8, "Ag": 0.78, "Mn": 1.53, "Cl": -0.65}, "mean_basin_volumes_Å3": {"Tl": 30.5, "Ag": 16.4, "Mn": 9.9, "Cl": 26.8}}, "structure": {"cell": {"a": 6.991, "c": 10.145}, "sites": [["Tl", "4d", 0, 0.5, 0.25], ["Ag", "2a", 0, 0, 0], ["Mn", "2b", 0, 0, 0.5], ["Cl", "4e", 0, 0, 0.2614], ["Cl", "8h", 0.2196, 0.2931, 0]], "relaxed_in": "r²SCAN+U+rVV10 (U = 1.7 eV on Mn)", "starting_structure": "a calculated one from the Alexandria database"}, "ground_state": {"method": "r²SCAN+U+rVV10", "program": "our DFT code", "energy_above_hull_meV_per_atom": 11, "magnetic_order": "ferromagnetic"}, "notes_on_the_results": {"notes": ["The remaining notes are on the crystal's structure and ground state.", "The crystal's relaxation began in space group P-1 with 10 atoms in the primitive cell, and ended within 0.03 Å of the higher symmetry of space group I4/m.", "The crystal comes out as a metal with its U, which suits insulators: a U favours moments, and an order of charges or orbitals that would open a gap can be missed."]}, "run_times": {"this_property": ["Our DFT code, r²SCAN+U+rVV10 single point with Bader charges (10 atoms, 392 k-points, spin-polarised): 1.8 min on 16 vCPUs (Intel Xeon)."]}}